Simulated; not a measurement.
{"formula": "RbLiInF5", "space_group": "C2/c", "property": "orbital make-up of the electronic states", "method": {"name": "r²SCAN, with Löwdin's projections of the states", "program": "our DFT code", "known_error": "In our tests on 61 crystals, our DFT code and VASP agreed within 0.05 eV on a centre and 1 point on a share nine times in ten, but another choice of orbitals often changes a share by 10 to 60% of itself, and typically moves a centre by 0.1 eV, or by 0.3 for an early metal's d and 0.7 for a metal's p."}, "notes": ["Our DFT code projects the states on free atoms' orbitals, made orthogonal by Löwdin's method, and our own script averages over energy, so counts and shares are approximate.", "A shell's centre is the mean energy of the middle 80% of its filled states, over all its element's atoms, and its marks are the means around their 10% and 90% points. Its count includes its share of the bonds, so a formally empty shell has one too.", "What a shell has below the lowest energy that is counted, as in the 2s bands of N, O and F, is left out, so its count can be short.", "Energies are from the valence-band top, and states are counted down to −12 eV, or −17 for Rb 4p and In 5s. A shell may have gaps between its marks, so its centre is a mean and needn't be a level. Weight in a distant band can pull a mark far out, and the centre too.", "The shares of the highest filled and the lowest empty state are means over any states that are degenerate with them. Those within 0.3 eV can differ, since a flatter band nearby can outweigh that state.", "These states are calculated without spin–orbit coupling, which would split In 5p and Rb 4p.", "The remaining notes are on the crystal's structure and ground state.", "The gap of a halide in r²SCAN is typically 25 to 35% too narrow, by our tests."], "caution": "Some of these results are doubtful; see the notes after them.", "structure": {"cell": {"a": 7.319, "b": 9.857, "c": 7.969, "beta": 114.03}, "sites": [["Rb", "4e", 0, 0.3382, 0.25], ["Li", "4e", 0, 0.6917, 0.25], ["In", "4a", 0, 0, 0], ["F", "4e", 0, 0.0635, 0.25], ["F", "8f", 0.0875, 0.1938, 0.6044], ["F", "8f", 0.2074, 0.4296, 0.9031]], "relaxed_in": "r²SCAN", "starting_structure": "a calculated one from the Alexandria database"}, "values": {"filled_shells": {"Rb 4p": {"electrons_per_atom": 6.0, "centre_eV": -6.26, "lower_mark_eV": -6.3, "upper_mark_eV": -5.9}, "In 5s": {"electrons_per_atom": 0.4, "centre_eV": -3.86, "lower_mark_eV": -4.3, "upper_mark_eV": -2.4}, "In 5p": {"electrons_per_atom": 0.5, "centre_eV": -2.15, "lower_mark_eV": -4.3, "upper_mark_eV": -1.0}, "F 2p": {"electrons_per_atom": 5.7, "centre_eV": -0.93, "lower_mark_eV": -2.8, "upper_mark_eV": -0.1}}, "shares_within_0.3_eV_of_the_valence_band_top_percent": {"F 2p": 97, "the rest": 3}, "shares_within_0.3_eV_of_the_conduction_band_bottom_percent": {"In 5s": 34, "F 2p": 11, "In 5p": 1, "the rest": 54}, "shares_of_the_highest_filled_state_percent": {"F 2p": 97, "the rest": 3}, "shares_of_the_lowest_empty_state_percent": {"In 5s": 31, "F 2p": 10, "the rest": 59}}, "ground_state": {"method": "r²SCAN", "program": "our DFT code", "energy_above_hull_meV_per_atom": 25, "magnetic_order": "none"}, "notes_on_the_results": {"notes": ["The highest energy at which Rb 4p holds most of the states is −6.17 eV, and the next band begins 1.80 eV above that.", "The rest of the states lies in shells that aren't named, such as most elements' outer s, or in no orbital, as between the atoms. At the conduction-band bottom it is so large that the named shells are a poor description. Most metals' empty p shells aren't projected on, so their neighbours' counts and shares take in part of that weight."]}, "run_times": {"this_property": ["Our DFT code, r²SCAN single point with density of states (16 atoms, 100 k-points, 800-point k-mesh for the density of states): 38 s on 16 vCPUs (Intel Xeon)."]}}